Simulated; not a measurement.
{"formula": "Cd3(BO3)(PO4)", "space_group": "Pna2_1", "property": "orbital make-up of the electronic states", "method": {"name": "r²SCAN, with Löwdin's projections of the states", "program": "our DFT code", "known_error": "In our tests on 61 crystals, our DFT code and VASP agreed within 0.05 eV on a centre and 1 point on a share nine times in ten, but another choice of orbitals often changes a share by 10 to 60% of itself, and typically moves a centre by 0.1 eV, or by 0.3 for an early metal's d and 0.7 for a metal's p."}, "notes": ["Our DFT code projects the states on free atoms' orbitals, made orthogonal by Löwdin's method, and our own script averages over energy, so counts and shares are approximate.", "A shell's centre is the mean energy of the middle 80% of its filled states, over all its element's atoms, and its marks are the means around their 10% and 90% points. Its count includes its share of the bonds, so a formally empty shell has one too.", "What a shell has below the lowest energy that is counted, as in the 2s bands of N, O and F, is left out, so its count can be short.", "In our tests against measurement (in arXiv:1505.05245 and arXiv:2007.11150), r²SCAN put the d states of Zn and Cd 1.6 to 3.2 eV too high.", "Energies are from the valence-band top, and states are counted down to −12 eV, or −17 for Cd 4d. A shell may have gaps between its marks, so its centre is a mean and needn't be a level. Weight in a distant band can pull a mark far out, and the centre too.", "The shares of the highest filled and the lowest empty state are means over any states that are degenerate with them. Those within 0.3 eV can differ, since a flatter band nearby can outweigh that state.", "The remaining notes are on the crystal's structure and ground state.", "The gap in r²SCAN is typically 20 to 30% too narrow, by our tests."], "caution": "Some of these results are doubtful; see the notes after them.", "values": {"filled_shells": {"Cd 4d": {"electrons_per_atom": 9.9, "centre_eV": -6.32, "lower_mark_eV": -7.1, "upper_mark_eV": -4.3}, "B 2p": {"electrons_per_atom": 1.0, "centre_eV": -4.08, "lower_mark_eV": -6.8, "upper_mark_eV": -2.2}, "P 3p": {"electrons_per_atom": 1.1, "centre_eV": -5.16, "lower_mark_eV": -7.1, "upper_mark_eV": -2.9}, "O 2p": {"electrons_per_atom": 5.1, "centre_eV": -2.86, "lower_mark_eV": -6.6, "upper_mark_eV": -0.6}}, "shares_within_0.3_eV_of_the_valence_band_top_percent": {"O 2p": 91, "Cd 4d": 6, "the rest": 2}, "shares_within_0.3_eV_of_the_conduction_band_bottom_percent": {"O 2p": 6, "the rest": 94}, "shares_of_the_highest_filled_state_percent": {"O 2p": 91, "Cd 4d": 7, "the rest": 2}, "shares_of_the_lowest_empty_state_percent": {"O 2p": 3, "the rest": 96}}, "structure": {"cell": {"a": 13.264, "b": 8.858, "c": 5.094}, "sites": [["Cd", "4a", 0.0979, 0.0896, 0], ["Cd", "4a", 0.138, 0.5961, 0.483], ["Cd", "4a", 0.2464, 0.2607, 0.4868], ["B", "4a", 0.2281, 0.9299, 0.4843], ["P", "4a", 0.004, 0.7301, 0.0086], ["O", "4a", 0.0041, 0.1121, 0.3824], ["O", "4a", 0.0102, 0.7455, 0.3118], ["O", "4a", 0.0901, 0.3609, 0.4279], ["O", "4a", 0.099, 0.6456, 0.9172], ["O", "4a", 0.2188, 0.0388, 0.677], ["O", "4a", 0.2201, 0.9672, 0.2215], ["O", "4a", 0.2489, 0.7818, 0.5486]], "relaxed_in": "r²SCAN", "starting_structure": "a calculated one from the Materials Project"}, "ground_state": {"method": "r²SCAN", "program": "our DFT code", "energy_above_hull_meV_per_atom": 0, "magnetic_order": "none"}, "notes_on_the_results": {"notes": ["The rest of the states lies in shells that aren't named, such as most elements' outer s, or in no orbital, as between the atoms. At the conduction-band bottom it is so large that the named shells are a poor description. Most metals' empty p shells aren't projected on, so their neighbours' counts and shares take in part of that weight."]}, "run_times": {"this_property": ["Our DFT code, r²SCAN single point with density of states (48 atoms, 45 k-points, 385-point k-mesh for the density of states): 2.6 min on 16 vCPUs (AMD EPYC)."]}}